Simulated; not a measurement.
{"formula": "V6RhAl", "space_group": "Pm-3", "property": "Bader charges", "method": {"name": "r²SCAN, with Bader's analysis of the density", "program": "our DFT code", "known_error": "In our tests on over 100 crystals, our DFT code's and VASP's mean charges of an element differed by 0.01 e in the median, and by about 0.3 e at most, in perchlorates, where our DFT code's match a calculation with all the electrons."}, "notes": ["A Bader charge is not an oxidation state: in a salt it's usually smaller, and in an alloy it also counts how the atoms share the space.", "Our own script averages the atoms' charges, and gives any maximum of the density on a bond between two like atoms of a non-metal or metalloid to those atoms.", "Electrons between the atoms, as in an electride, count as an atom's unless the density has a maximum there."], "structure": {"cell": {"a": 4.756}, "sites": [["V", "6f", 0.2481, 0, 0.5], ["Rh", "1a", 0, 0, 0], ["Al", "1b", 0.5, 0.5, 0.5]], "relaxed_in": "r²SCAN", "starting_structure": "a calculated one, made by putting other elements into a structure from the Materials Project or the Crystallography Open Database and relaxing it with the learned potential PET-OMat"}, "values": {"mean_charges_e": {"V": 0.38, "Rh": -2.03, "Al": -0.28}, "mean_basin_volumes_Å3": {"V": 12.2, "Rh": 20.5, "Al": 14.0}}, "ground_state": {"method": "r²SCAN", "program": "our DFT code", "energy_above_hull_meV_per_atom": 40, "magnetic_order": "none"}, "run_times": {"this_property": ["Our DFT code, r²SCAN single point with Bader charges (8 atoms, 864 k-points): 21 s on 4 vCPUs (AMD EPYC)."]}}